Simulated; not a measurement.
{"formula": "ZnP2S6", "space_group": "C2/c", "property": "point defect", "of": {"defect": "O on S's site", "site": ["S", "8f", 0.1299, 0.2854, 0.1034]}, "method": {"name": "r²SCAN supercell at one k-point, searched from several starting structures in PBEsol, corrected for its size, and set against HSE06's band edges", "program": "VASP 6.6.1, with our DFT code for the band edges and the permittivity, and pydefect 0.10.1 for the correction"}, "notes": ["An electron that might trap itself beside it wasn't sought. Only the nearest neighbours are listed, so longer bonds may be left out.", "The remaining notes are on the crystal's structure and ground state.", "The gap in r²SCAN is typically 20 to 30% too narrow, by our tests."], "caution": "Some of these results are doubtful; see the notes after them.", "values": {"stable_charges": null, "transition_levels": null, "formation_energy_with_fermi_level_at_valence_band_top_eV": null, "formation_energy_with_fermi_level_in_mid_gap_eV": null}, "structure": {"cell": {"a": 12.508, "b": 12.54, "c": 5.671, "beta": 116.63}, "sites": [["Zn", "4e", 0, 0.2132, 0.25], ["P", "8f", 0.219, 0.4152, 0.3005], ["S", "8f", 0.1067, 0.0864, 0.5923], ["S", "8f", 0.1299, 0.2854, 0.1034], ["S", "8f", 0.1515, 0.44, 0.5793]], "relaxed_in": "r²SCAN", "starting_structure": "a calculated one from the Alexandria database"}, "ground_state": {"method": "r²SCAN", "program": "our DFT code", "energy_above_hull_meV_per_atom": 45, "magnetic_order": "none"}, "notes_on_the_results": {"notes": ["Charges from +2 to −2 were calculated, in a supercell of 54 atoms whose images lie 11.2 Å apart. There, at one mean-value k-point, away from Γ, VASP relaxed 18 defect structures with PBEsol, and then, with r²SCAN, the best at each charge that the defect held. A relaxation stops, often at its first step in the second functional, once it is predicted to gain under 4 meV more in the first or 8 meV in the second, and that gain is counted. One that runs out of steps may have up to 50 meV left. The size correction (after Kumagai and Oba) uses a static permittivity of 7.5 to 10.8 by axis. Of three sites it is on the one that is lowest at a charge of 0, by 0.02 and 0.13 eV in PBEsol. Its other charges were started only there, and on another site its levels may differ.", "The band edges are HSE06's, by our DFT code, 3.0 eV apart. Aligned by the mean electrostatic potential, HSE06's valence-band top lies 0.44 eV below r²SCAN's, and its conduction-band bottom 0.26 eV above r²SCAN's, whose gap is 2.35 eV with the supercell's settings. Unless it is said below, a deep level stays put while those edges move, so its depth changes by that edge's shift.", "The defect's levels aren't settled, since at a charge of +2 the whole cell rearranged. Started from the same rearrangement, the perfect supercell gains nothing that matters in PBEsol, so the rearrangement is the defect's own, and reaches too far for this cell.", "The study goes on without counting those runs of the defect, so none of the numbers below is settled. That leaves no calculated state at a charge of +2, though one there may be stable. It may lie far lower, so any formation energy below may be far too high, and any charge beyond those that were calculated is a guess. As the Fermi level rises through the gap, the defect's charge goes from +1 to 0, then −2. (+1/0) lies 0.08 eV above the valence-band top and 2.96 eV below the conduction-band bottom: its hole traps itself on and around one S (one with 1 P and 1 Zn neighbours). That comes from the closed shell's own orbital, counted from the band edge, which avoids the self-interaction that spreads such a carrier. This level moves with that edge, so HSE06's shift is no part of its depth. In our tests a carrier that spreads this far over its neighbours came out 0.2 to 0.3 eV too deep in a cell of the usual size. This study doesn't try the perfect crystal, which may trap a hole as deeply by itself. (0/−2) lies 2.22 eV above the valence-band top and 0.82 eV below the conduction-band bottom. It takes more than one electron at once (negative U), and there the charge −1 lies 0.36 eV higher.", "At a charge of 0, it has 1 P at 1.53 Å and 1 Zn at 1.98 Å, where S had 1 P at 2.01 Å and 1 Zn at 2.32 Å, and lies 0.6 Å off the site. At a charge of −2, it has 1 P at 1.56 Å and 1 Zn at 1.92 Å, where S had 1 P at 2.01 Å and 1 Zn at 2.32 Å, and lies 1.0 Å off the site, and one Zn atom has moved 0.8 Å towards the defect's site. At a charge of +1 the defect has the trapped hole. 30% of its orbital is on one S, with 42% in all on three more S, up to 6.5 Å away. The first S's bond to P, of 1.98 Å, lengthens by 0.04 Å, and its bond to Zn, of 2.40 Å, lengthens by 0.10 Å.", "Formation energy, not settled: 0.36 eV with the Fermi level in mid-gap (0.28 eV at the valence-band top and −1.29 eV at the conduction-band bottom), under the conditions of growth that favour the defect most, with chemical potentials, counted from the elements at 0 K, of −2.76 eV for O and −0.03 eV for S, in equilibrium with solid P₂S₇ from the Materials Project, solid P₄S₁₀ from the Materials Project, solid Zn₄(P₂S₆)₃ from the Materials Project and solid ZnP₂O₆ from the Materials Project. Where the energy is below zero, the defect would form until it had moved the Fermi level. These energies put the crystal 45 meV per atom above its competing phases of other formulas, so it is taken as level with them, which narrows the chemical potentials' range or fixes them.", "At a charge of −2 the defect can capture a hole from the valence-band top, which frees 1.87 eV. Its luminescence isn't settled, since its levels aren't, so these numbers are only for information. The atoms then move, by 4.3 amu^½ Å in mass-weighted distance, and give 0.81 eV to phonons, so the emission peaks at 1.06 eV. Of that relaxation, 0.11 eV is the correction for the cell's size, mostly for the ions' polarisation beyond it. The motion and its forces are only those within the cell. By the forces that set off that motion, the phonons' mean energy is 37 meV, and so the Huang–Rhys factor is 22. That makes the band 0.40 eV wide at half its height in the cold, and 0.52 eV at 300 K. The two states' parabolas cross 0.35 eV up, which is the classical barrier to capture without light. Any error in HSE06's gap passes into these energies. This capture is at the level (−1/−2), 1.87 eV above the valence-band top and 1.18 eV below the conduction-band bottom. That isn't among the levels above, since the state at a charge of −1 misses being stable by 0.36 eV where it comes nearest. In that state, with one unpaired electron and 52% of the atoms' spin on one P and one O, it has 1 P at 1.54 Å and 1 Zn at 1.95 Å, where S had 1 P at 2.01 Å and 1 Zn at 2.32 Å, and lies 0.8 Å off the site, and one Zn atom has moved 0.8 Å towards the defect's site.", "At a charge of +2 and −2 at least one starting structure didn't settle, or rearranged the whole cell, and is left out.", "These further numbers aren't settled. A state at a charge of +2 isn't counted, since the whole cell rearranged. If it is counted, then by r²SCAN's own states, at +2, 0, −1 and −2, without the trapped one, the uncounted state at a charge of +2 misses being stable by 0.51 eV."], "on_the_method": {"known_error": "This sort of defect wasn't checked systematically, but donors' levels deeper than 0.1 eV were 0.4 eV from measured ones on average, and anion vacancies' 0.6 eV; formation energies were 0.5 eV off for Schottky and Frenkel pairs, nearly all in halides, and a like calculation of neutral oxygen vacancies was 0.8 eV off."}}, "run_times": {"this_property": ["Our DFT code, r²SCAN single point (18 atoms, 24 k-points): 16 s on 4 vCPUs (Intel Xeon).", "Our DFT code, HSE06 single point with band energies (18 atoms, 24 k-points, bands at 3 k-points): 69 s on 16 vCPUs (AMD EPYC).", "Our DFT code, r²SCAN single point with band energies (18 atoms, 45 k-points, bands at 4 k-points): 18 s on 4 vCPUs (Intel Xeon).", "Our DFT code, r²SCAN DFPT Γ-point phonons, permittivity and Born charges with their ground state (18 atoms, 45 k-points, further k-points of its own for the field's response): 35 s on 16 vCPUs (AMD EPYC).", "pydefect, finite-size charge corrections, 22 runs: 1 to 3 s each on 4 vCPUs (AMD EPYC), summing to 46 s.", "Its runs, timed or not, include those on the perfect crystal, and any on an element, but not those behind its hull of competing phases."]}}